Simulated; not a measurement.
{"formula": "SrMgAsH", "space_group": "P4/nmm", "property": "effective masses", "method": {"name": "r²SCAN without spin–orbit coupling or phonons, as the bare bands' conductivity masses, averaged over each edge's carriers at 300 K", "program": "The DFT code and BoltzTraP2 26.3.1", "known_error": "In our tests against HSE06 with spin–orbit coupling, r²SCAN's mean masses were 8% off for the electrons of 12 semiconductors and 13% off for the holes of nine, which were mostly too light."}, "notes": ["A carrier's mass is the harmonic mean over directions.", "The distance to the next band is the least at one k-point, among the states within 0.1 eV of the edge.", "Coordinates of k are in the reciprocal axes of the conventional cell.", "The remaining notes are on the crystal's structure and ground state.", "The gap in r²SCAN is typically 20 to 30% too narrow, by our tests."], "structure": {"origin_choice": 2, "cell": {"a": 4.278, "c": 9.008}, "sites": [["Sr", "2c", 0.25, 0.25, 0.3561], ["Mg", "2a", 0.75, 0.25, 0], ["As", "2c", 0.25, 0.25, 0.8237], ["H", "2b", 0.75, 0.25, 0.5]], "relaxed_in": "r²SCAN", "starting_structure": "a calculated one, made by putting other elements into a structure from the Materials Project or the Crystallography Open Database and relaxing it with the learned potential PET-OMat"}, "values": {"electron_mass_mₑ": 0.39, "electron_masses_by_direction_mₑ": {"in the ab plane": 0.41, "along c": 0.36}, "electron_density_of_states_mass_mₑ": 0.66, "effective_density_of_conduction_states_at_300_K_per_cm3": 1.4e+19, "conduction_bottom_at": "M", "distance_to_the_next_conduction_band_eV": 0.0, "hole_mass_mₑ": 1.1, "hole_masses_by_direction_mₑ": {"in the ab plane": 2.0, "along c": 0.6}, "hole_density_of_states_mass_mₑ": 2.5, "effective_density_of_valence_states_at_300_K_per_cm3": 1e+20, "valence_top_at": "near k = (0.07, 0.07, 0.5)", "distance_to_the_next_valence_band_eV": 0.04}, "ground_state": {"method": "r²SCAN", "program": "dft", "energy_above_hull_meV_per_atom": 10, "magnetic_order": "none"}, "notes_on_the_results": {"notes": ["Two bands meet at the conduction bottom, to within 5 meV."]}, "run_times": {"this_property": ["r²SCAN single point with band energies, 3 runs (8 atoms, 64 k-points): from 5 s (bands at 1 k-point) to 21 s (bands at 142 k-points) on 4 vCPUs (Intel Xeon), summing to 32 s.", "r²SCAN single point with band energies, 4 runs (8 atoms, 64 k-points): from 5 s (bands at 251 k-points) to 12 s (bands at 320 k-points) on 16 vCPUs (Intel Xeon), summing to 32 s.", "BoltzTraP2, band interpolation and Boltzmann transport (8 atoms, 5 bands, 655 irreducible k-points): 15 s on 4 vCPUs (Intel Xeon).", "Together these used 12 vCPU-minutes."]}}